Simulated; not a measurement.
{"formula": "KNa2MnCl6", "space_group": "P1", "property": "magnetic ordering temperature, exchange couplings and magnons", "method": {"name": "r²SCAN+U+rVV10 (U = 1.7 eV on Mn) fit to collinear orders' energies, with a classical Monte Carlo", "program": "The DFT code and UppASD 6.0.2", "known_error": "On oxides and fluorides with a U it was mostly too low, and came within a quarter of the measured ordering temperature for 7 of 9 in our first test but only 1 of 11 in a second, where it gave 0.1 to 2 times the measured one, and it was far too high for a ferromagnetic iodide."}, "notes": ["These values belong to the calculated collinear order, which may well not be the real one, and another order would have others.", "The couplings are from the energies of collinear orders, with the relaxed crystal held. 18 runs were made, in cells of up to 40 atoms. The k-meshes have 24 to 48 points.", "The model leaves out anisotropy, which can hold a collinear order against a small gain.", "The Curie–Weiss temperature is much rougher than an ordering temperature, and can have the wrong sign where couplings compete.", "A coupling's neighbours are the number of such pairs that an atom of its first site has, on average.", "With the same couplings, quantum spins S would have mean-field and Curie–Weiss temperatures (S + 1)/S times as large as these classical ones.", "With a U the couplings and magnons may still be too strong. Classical spins order too low, which can hide that in the temperature.", "The remaining notes are on the crystal's structure and ground state.", "In our tests on five chlorides and bromides, the gap in r²SCAN with a U was up to 1.5 eV too narrow.", "r²SCAN+U+rVV10 can choose the wrong magnetic order, or give one to a crystal that really has none."], "caution": "Some of these results are doubtful; see the notes after them.", "structure": {"cell": {"a": 6.749, "b": 6.801, "c": 7.25, "alpha": 65.34, "beta": 62.36, "gamma": 63.17}, "sites": [["K", "1a", 0, 0, 0], ["Na", "1a", 0.2816, 0.285, 0.1371], ["Na", "1a", 0.8129, 0.8172, 0.5836], ["Mn", "1a", 0.4799, 0.4886, 0.5508], ["Cl", "1a", 0.1113, 0.441, 0.777], ["Cl", "1a", 0.2454, 0.8591, 0.3277], ["Cl", "1a", 0.4347, 0.6662, 0.7871], ["Cl", "1a", 0.5543, 0.2654, 0.3395], ["Cl", "1a", 0.6543, 0.1144, 0.8038], ["Cl", "1a", 0.8351, 0.5678, 0.3342]], "relaxed_in": "r²SCAN+U+rVV10 (U = 1.7 eV on Mn)", "starting_structure": "a calculated one from the Alexandria database"}, "values": {"curie_temperature_K": null, "mean_field_temperature_K": null, "curie_weiss_temperature_K": 2.9, "model_keeps_the_order": false, "magnon_bandwidth_meV": null, "mean_spins_with_what_they_induce_μB": {"Mn": 4.0}, "chief_couplings": [{"pair": "Mn–Mn", "distance_Å": 6.75, "neighbours": 2, "J_meV": 0.09}, {"pair": "Mn–Mn", "distance_Å": 6.8, "neighbours": 2, "J_meV": 0.08}, {"pair": "Mn–Mn", "distance_Å": 7.1, "neighbours": 2, "J_meV": -0.05}, {"pair": "Mn–Mn", "distance_Å": 7.26, "neighbours": 2, "J_meV": 0.21}, {"pair": "Mn–Mn", "distance_Å": 7.26, "neighbours": 2, "J_meV": 0.13}, {"pair": "Mn–Mn", "distance_Å": 7.59, "neighbours": 2, "J_meV": -0.08}]}, "ground_state": {"method": "r²SCAN+U+rVV10", "program": "dft", "energy_above_hull_meV_per_atom": 69, "magnetic_order": "ferromagnetic", "kind_of_order_is_decided_in_this_method": false}, "notes_on_the_results": {"notes": ["They are fitted to E = −Σ J e·e over pairs of unit vectors, so a positive J favours parallel spins. There are 6 couplings, out to 7.6 Å, which take in those of longer bonds. The fit misses the energies by 0.02 meV per spin, where those energies span 0.83 meV per spin. One of the orders lies 0.11 meV per spin below the calculated order.", "All of one atom's couplings add up to: Mn +0.76 meV.", "Cooled in UppASD, the model ends in another collinear order, 0.11 meV per spin below this order. That gain is 22.2% of the cooled state's energy. In that state the Mn–Mn pairs at 6.80 Å that are parallel in this order have a mean cosine of −1.00, and the Mn–Mn pairs at 7.59 Å that are parallel in this order have a mean cosine of −1.00.", "In a classical Monte Carlo (UppASD) the cooled state orders at 2.5 K, against 3.8 K in mean field. Since that state isn't the collinear order that was calculated, neither of its temperatures is given as a value. In one direction the order has next to no stiffness, so the Monte Carlo's figure depends much on the shape of the sample that was simulated, and isn't given as a value.", "The remaining notes are on the crystal's structure and ground state.", "The magnetic order is undecided, since the lowest states are too close to rank with confidence."]}, "run_times": {"this_property": ["r²SCAN+U+rVV10 single point, 18 runs (spin-polarised): from 18 s (20 atoms, 36 k-points) to 94 s (40 atoms, 24 k-points) on 16 vCPUs (Intel Xeon), summing to 12 min.", "UppASD, classical Heisenberg Monte Carlo temperature scan with the model's ground state (1 spin and 6 couplings per cell, supercells of some thousands of spins): 23 s on 16 vCPUs (AMD EPYC).", "Together these used 3.2 vCPU-hours."]}}